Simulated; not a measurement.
{"material": "Sr(111) on Y-ended YB₂(0001) (aluminium diboride structure)", "family": "metal films on borides", "design": {"metal": "Sr(111)", "substrate": "YB2(0001):Y"}, "interface": "Sr(111) on Y-ended YB₂(0001) (aluminium diboride structure)", "metal_structure": "fcc", "model": "A clean film on a clean face, at 0 K. It is strained to a common cell with at least six of its atoms to a layer, and never to a smaller one or a multiple of that, even where the two lattices match, so it usually meets the face at many different sites. The work of adhesion is the work to part them, or twice the metal's surface energy if that is less. The contact angle follows from it by the Young–Dupré equation.", "method": "r²SCAN+rVV10 with PAW at 450 eV, in the DFT code. The learned potential PET-MAD searched for the face's reconstruction and the film's placing, and DFT relaxed the lowest that it found, with the ceramic's lower half held and the film's outer layers rigid. There is no dipole correction. Each material's crystal and surface energy, and an insulator's band edges, were calculated once beforehand, and aren't among this design's timed runs.", "check_against_measurements": {"summary": "The work of adhesion was compared with published wetting, mostly read at second hand (Samsonov 1973, Passerone 2006 and 2007, and others). Nearly all is of liquid drops, whose works were divided by 0.78, the median ratio of the liquids' measured tensions to the calculated surface energies. On 18 pairs, changes were 1.21 J/m² off, against 1.36 for predicting none. All 18 were calculated to wet fully, though 13 were measured at over 90°, perhaps on oxidised faces. Each value is then twice the metal's surface energy, whatever the substrate. With one disputed pair, Cu on TiB₂, the method is no better than predicting no change. The height is unchecked. Those pairs are all on TiB₂, ZrB₂ and HfB₂, so the other borides are unchecked, as are films of Sb, Bi and compounds.", "properties": {"work of adhesion": {"bar": "missed, with an error in a change of 1.21 J/m² where at most 0.45 was allowed, and 55% of signs right where 80% were needed", "least_change_taken_as_resolved": "1.3 J/m²"}}}, "warnings": ["This face's ending names its highest atoms, or an ionic crystal's highest cation, which needn't make up its whole outer plane."], "work_of_adhesion_J_per_m2": 0.86, "work_to_part_J_per_m2": 1.25, "work_to_part_before_sides_relax_J_per_m2": 1.27, "work_to_part_by_PET_MAD_J_per_m2": 1.01, "given_back_as_sides_relax_J_per_m2": {"film": 0.01, "ceramic": 0.01}, "contact_angle_degrees": 0, "metal_surface_energy_J_per_m2": 0.43, "ceramic_surface_energy_mean_of_both_faces_J_per_m2": 3.16, "first_layer_above_highest_ceramic_atom_angstrom": 3.51, "first_layer_to_nearest_ceramic_atom": {"Sr–B": {"least_angstrom": 5.42, "mean_angstrom": 5.48, "film_atoms": 7, "film_atoms_near_the_least": 7, "near_means_within_angstrom": 0.35}, "Sr–Y": {"least_angstrom": 3.61, "mean_angstrom": 3.77, "film_atoms": 7, "film_atoms_near_the_least": 7, "near_means_within_angstrom": 0.35}}, "in_the_top_angstrom_of_a_cell_of_the_bare_face": "1 Y", "area_angstrom2": 112.8, "film_principal_strains": [0.0057, 0.0057], "angle_as_laid_between_film_shortest_in_plane_bond_and_face_shortest_repeat_degrees": 10.9, "k_mesh": [3, 3, 1], "crystals": ["YB₂ is indexed in P6/mmm, with a = 3.294 Å, c = 3.857 Å, as DFT relaxed it. It started from the Crystallography Open Database's entry 1510853, which PET-MAD relaxed first."], "structure_relaxed_by_PET_MAD": {"cell_angstrom": [[0.0, -11.412, 0.0], [9.883, -5.706, 0.0], [0.0, 0.0, 34.587]], "elements": ["B", "B", "B", "B", "B", "B", "B", "B", "B", "B", "B", "B", "B", "B", "B", "B", "B", "B", "B", "B", "B", "B", "B", "B", "Y", "Y", "Y", "Y", "Y", "Y", "Y", "Y", "Y", "Y", "Y", "Y", "B", "B", "B", "B", "B", "B", "B", "B", "B", "B", "B", "B", "B", "B", "B", "B", "B", "B", "B", "B", "B", "B", "B", "B", "Y", "Y", "Y", "Y", "Y", "Y", "Y", "Y", "Y", "Y", "Y", "Y", "B", "B", "B", "B", "B", "B", "B", "B", "B", "B", "B", "B", "B", "B", "B", "B", "B", "B", "B", "B", "B", "B", "B", "B", "Y", "Y", "Y", "Y", "Y", "Y", "Y", "Y", "Y", "Y", "Y", "Y", "Sr", "Sr", "Sr", "Sr", "Sr", "Sr", "Sr", "Sr", "Sr", "Sr", "Sr", "Sr", "Sr", "Sr", "Sr", "Sr", "Sr", "Sr", "Sr", "Sr", "Sr", "Sr", "Sr", "Sr", "Sr", "Sr", "Sr", "Sr"], "positions_angstrom": [[4.939, -12.363, 5.5], [3.292, -9.51, 5.5], [9.881, -15.216, 5.5], [4.939, -6.657, 5.5], [1.645, -6.657, 5.5], [8.234, -12.363, 5.5], [3.292, -3.804, 5.5], [9.881, -9.51, 5.5], [6.587, -9.51, 5.5], [1.645, -0.951, 5.5], [8.234, -6.657, 5.5], [6.587, -3.804, 5.5], [6.592, -13.314, 5.5], [4.944, -10.461, 5.5], [1.65, -10.461, 5.5], [6.592, -7.608, 5.5], [3.297, -7.608, 5.5], [0.002, -7.608, 5.5], [4.944, -4.755, 5.5], [1.65, -4.755, 5.5], [8.239, -10.461, 5.5], [3.297, -13.314, 5.5], [0.002, -1.902, 5.5], [8.239, -16.167, 5.5], [8.236, -14.265, 7.255], [6.589, -11.412, 7.255], [3.295, -11.412, 7.255], [8.236, -8.559, 7.255], [4.942, -8.559, 7.255], [1.647, -8.559, 7.255], [6.589, -5.706, 7.255], [3.295, -5.706, 7.255], [0.0, -5.706, 7.255], [4.942, -14.265, 7.255], [1.647, -2.853, 7.255], [0.0, -11.412, 7.255], [4.942, -12.363, 9.24], [3.294, -9.51, 9.24], [-0.0, -9.51, 9.24], [4.942, -6.657, 9.24], [1.647, -6.657, 9.24], [8.236, -12.363, 9.24], [3.294, -3.804, 9.24], [-0.0, -3.804, 9.24], [6.589, -9.51, 9.24], [1.647, -0.951, 9.24], [8.236, -6.657, 9.24], [6.589, -3.804, 9.24], [6.589, -13.314, 9.24], [4.942, -10.461, 9.24], [1.647, -10.461, 9.24], [6.589, -7.608, 9.24], [3.294, -7.608, 9.24], [-0.0, -7.608, 9.24], [4.942, -4.755, 9.24], [1.647, -4.755, 9.24], [8.236, -10.461, 9.24], [3.294, -1.902, 9.24], [-0.0, -1.902, 9.24], [8.236, -4.755, 9.24], [8.231, -14.265, 11.154], [6.589, -11.41, 11.16], [3.299, -11.413, 11.154], [8.235, -8.559, 11.16], [4.946, -8.555, 11.156], [1.647, -8.555, 11.152], [6.587, -5.705, 11.16], [3.295, -5.699, 11.157], [-0.004, -5.701, 11.156], [4.941, -2.853, 11.162], [1.648, -2.853, 11.16], [-0.001, -0.003, 11.152], [4.944, -12.365, 13.106], [3.303, -9.505, 13.078], [9.878, -15.22, 13.075], [4.939, -6.65, 13.105], [1.644, -6.645, 13.085], [8.231, -12.365, 13.1], [3.297, -3.801, 13.114], [9.883, -9.511, 13.109], [6.59, -9.506, 13.11], [1.655, -0.952, 13.092], [8.238, -6.661, 13.101], [6.586, -3.806, 13.109], [6.589, -13.316, 13.106], [4.948, -10.455, 13.1], [1.654, -10.465, 13.074], [6.593, -7.61, 13.11], [3.3, -7.598, 13.084], [9.875, -13.311, 13.081], [4.94, -4.754, 13.113], [1.643, -4.753, 13.105], [8.235, -10.46, 13.112], [3.302, -1.901, 13.104], [9.885, -7.613, 13.103], [8.236, -4.762, 13.094], [8.251, -14.289, 14.948], [6.582, -11.412, 14.981], [3.301, -11.384, 14.942], [8.246, -8.558, 15.002], [4.923, -8.538, 14.967], [1.644, -8.555, 14.865], [6.598, -5.715, 14.975], [3.268, -5.706, 14.984], [9.87, -11.436, 14.97], [4.951, -2.851, 15.007], [1.653, -2.839, 14.972], [9.912, -5.7, 14.926], [8.976, -17.392, 18.493], [7.613, -13.259, 18.501], [6.204, -20.684, 18.498], [4.815, -16.607, 18.513], [13.228, -18.259, 18.496], [11.869, -25.588, 18.437], [10.479, -21.476, 18.501], [8.553, -19.853, 22.081], [7.155, -15.777, 22.082], [5.735, -11.711, 22.085], [4.321, -19.052, 22.068], [12.801, -20.667, 22.085], [11.373, -16.587, 22.064], [9.983, -23.921, 22.075], [8.081, -22.316, 25.585], [6.669, -18.24, 25.585], [5.257, -14.164, 25.585], [3.845, -10.088, 25.585], [12.316, -23.131, 25.585], [10.904, -19.055, 25.585], [9.492, -14.979, 25.585], [9.022, -17.424, 29.087], [7.61, -13.349, 29.087], [6.198, -20.685, 29.087], [4.786, -16.609, 29.087], [13.258, -18.24, 29.087], [11.846, -25.576, 29.087], [10.434, -21.5, 29.087]]}, "structure_relaxed_by_DFT": {"cell_angstrom": [[0.0, -11.412, 0.0], [9.883, -5.706, 0.0], [0.0, 0.0, 34.587]], "elements": ["B", "B", "B", "B", "B", "B", "B", "B", "B", "B", "B", "B", "B", "B", "B", "B", "B", "B", "B", "B", "B", "B", "B", "B", "Y", "Y", "Y", "Y", "Y", "Y", "Y", "Y", "Y", "Y", "Y", "Y", "B", "B", "B", "B", "B", "B", "B", "B", "B", "B", "B", "B", "B", "B", "B", "B", "B", "B", "B", "B", "B", "B", "B", "B", "Y", "Y", "Y", "Y", "Y", "Y", "Y", "Y", "Y", "Y", "Y", "Y", "B", "B", "B", "B", "B", "B", "B", "B", "B", "B", "B", "B", "B", "B", "B", "B", "B", "B", "B", "B", "B", "B", "B", "B", "Y", "Y", "Y", "Y", "Y", "Y", "Y", "Y", "Y", "Y", "Y", "Y", "Sr", "Sr", "Sr", "Sr", "Sr", "Sr", "Sr", "Sr", "Sr", "Sr", "Sr", "Sr", "Sr", "Sr", "Sr", "Sr", "Sr", "Sr", "Sr", "Sr", "Sr", "Sr", "Sr", "Sr", "Sr", "Sr", "Sr", "Sr"], "positions_angstrom": [[4.939, -12.363, 5.5], [3.292, -9.51, 5.5], [9.881, -15.216, 5.5], [4.939, -6.657, 5.5], [1.645, -6.657, 5.5], [8.234, -12.363, 5.5], [3.292, -3.804, 5.5], [9.881, -9.51, 5.5], [6.587, -9.51, 5.5], [1.645, -0.951, 5.5], [8.234, -6.657, 5.5], [6.587, -3.804, 5.5], [6.592, -13.314, 5.5], [4.944, -10.461, 5.5], [1.65, -10.461, 5.5], [6.592, -7.608, 5.5], [3.297, -7.608, 5.5], [0.002, -7.608, 5.5], [4.944, -4.755, 5.5], [1.65, -4.755, 5.5], [8.239, -10.461, 5.5], [3.297, -13.314, 5.5], [0.002, -1.902, 5.5], [8.239, -16.167, 5.5], [8.236, -14.265, 7.255], [6.589, -11.412, 7.255], [3.295, -11.412, 7.255], [8.236, -8.559, 7.255], [4.942, -8.559, 7.255], [1.647, -8.559, 7.255], [6.589, -5.706, 7.255], [3.295, -5.706, 7.255], [0.0, -5.706, 7.255], [4.942, -14.265, 7.255], [1.647, -2.853, 7.255], [0.0, -11.412, 7.255], [4.942, -12.363, 9.24], [3.294, -9.51, 9.24], [0.0, -9.51, 9.24], [4.942, -6.657, 9.24], [1.647, -6.657, 9.24], [8.236, -12.363, 9.24], [3.294, -3.804, 9.24], [0.0, -3.804, 9.24], [6.589, -9.51, 9.24], [1.647, -0.951, 9.24], [8.236, -6.657, 9.24], [6.589, -3.804, 9.24], [6.589, -13.314, 9.24], [4.942, -10.461, 9.24], [1.647, -10.461, 9.24], [6.589, -7.608, 9.24], [3.294, -7.608, 9.24], [-0.0, -7.608, 9.24], [4.942, -4.755, 9.24], [1.647, -4.755, 9.24], [8.236, -10.461, 9.24], [3.294, -1.902, 9.24], [-0.0, -1.902, 9.24], [8.236, -4.755, 9.24], [8.232, -14.264, 11.15], [6.59, -11.412, 11.156], [3.299, -11.417, 11.149], [8.236, -8.561, 11.157], [4.946, -8.559, 11.152], [1.649, -8.557, 11.142], [6.587, -5.707, 11.155], [3.297, -5.703, 11.154], [-0.001, -5.702, 11.153], [4.942, -2.854, 11.157], [1.648, -2.855, 11.155], [-0.003, -0.004, 11.147], [4.945, -12.367, 13.119], [3.3, -9.51, 13.093], [9.88, -15.218, 13.087], [4.942, -6.653, 13.116], [1.647, -6.65, 13.101], [8.232, -12.363, 13.112], [3.297, -3.803, 13.125], [9.884, -9.511, 13.121], [6.591, -9.51, 13.12], [1.652, -0.956, 13.104], [8.235, -6.661, 13.114], [6.584, -3.806, 13.119], [6.587, -13.315, 13.118], [4.948, -10.46, 13.112], [1.65, -10.464, 13.086], [6.591, -7.61, 13.122], [3.298, -7.603, 13.1], [9.879, -13.311, 13.095], [4.941, -4.755, 13.122], [1.645, -4.752, 13.116], [8.234, -10.459, 13.124], [3.298, -1.904, 13.116], [9.882, -7.613, 13.116], [8.233, -4.76, 13.104], [8.255, -14.289, 14.946], [6.583, -11.413, 14.993], [3.293, -11.384, 14.944], [8.246, -8.557, 15.003], [4.92, -8.546, 14.967], [1.638, -8.564, 14.896], [6.599, -5.713, 14.986], [3.271, -5.714, 14.98], [9.875, -11.438, 14.97], [4.948, -2.852, 15.005], [1.652, -2.84, 14.987], [9.91, -5.696, 14.93], [8.987, -17.398, 18.508], [7.61, -13.303, 18.516], [6.201, -20.689, 18.518], [4.799, -16.594, 18.522], [13.237, -18.254, 18.512], [11.858, -25.574, 18.493], [10.452, -21.482, 18.521], [8.553, -19.86, 22.058], [7.143, -15.779, 22.068], [5.727, -11.71, 22.066], [4.319, -19.046, 22.062], [12.793, -20.675, 22.07], [11.375, -16.599, 22.065], [9.971, -23.935, 22.065], [8.083, -22.312, 25.572], [6.671, -18.236, 25.572], [5.259, -14.16, 25.572], [3.847, -10.084, 25.572], [12.318, -23.127, 25.572], [10.907, -19.051, 25.572], [9.495, -14.975, 25.572], [9.024, -17.421, 29.074], [7.612, -13.345, 29.074], [6.2, -20.682, 29.074], [4.788, -16.606, 29.074], [13.26, -18.236, 29.074], [11.848, -25.572, 29.074], [10.436, -21.497, 29.074]]}, "work_of_adhesion_is_capped": "The calculated work to part is larger than the metal's own work of cohesion, so the work of adhesion is the latter. The work to part is the interface's, and a margin of under about 0.1 J/m² doesn't settle which would break first.", "run_times": ["search of a film's placings with PET-MAD (136 atoms): 118 s on 16 vCPUs (AMD EPYC).", "r²SCAN+rVV10 relaxation of a slab, 5 runs (28 to 136 atoms): 37 to 299 s each on 16 vCPUs (AMD EPYC, Intel Xeon)."]}